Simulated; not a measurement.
{"formula": "Y3Mg3RhPtCu", "space_group": "P-6", "property": "Bader charges", "method": {"name": "r²SCAN, with Bader's analysis of the density", "program": "our DFT code", "known_error": "In our tests on over 100 crystals, our DFT code's and VASP's mean charges of an element differed by 0.01 e in the median, and by about 0.3 e at most, in perchlorates, where our DFT code's match a calculation with all the electrons."}, "notes": ["A Bader charge is not an oxidation state: in a salt it's usually smaller, and in an alloy it also counts how the atoms share the space.", "Our own script averages the atoms' charges, and gives any maximum of the density on a bond between two like atoms of a non-metal or metalloid to those atoms.", "Electrons between the atoms, as in an electride, count as an atom's unless the density has a maximum there.", "The values leave out spin–orbit coupling."], "structure": {"cell": {"a": 7.417, "c": 3.955}, "sites": [["Y", "3j", 0.0799, 0.3278, 0], ["Mg", "3k", 0.4234, 0.3344, 0.5], ["Rh", "1b", 0, 0, 0.5], ["Pt", "1d", "1/3", "2/3", 0.5], ["Cu", "1e", "2/3", "1/3", 0]], "relaxed_in": "r²SCAN", "starting_structure": "a calculated one from the Open Quantum Materials Database"}, "values": {"mean_charges_e": {"Y": 1.58, "Mg": 1.34, "Rh": -2.89, "Pt": -2.84, "Cu": -3.02}, "mean_basin_volumes_Å3": {"Y": 16.8, "Mg": 8.0, "Rh": 37.2, "Pt": 38.3, "Cu": 38.5}}, "ground_state": {"method": "r²SCAN", "program": "our DFT code", "energy_above_hull_meV_per_atom": 1, "magnetic_order": "none"}, "run_times": {"this_property": ["Our DFT code, r²SCAN single point with Bader charges (9 atoms, 637 k-points): 36 s on 4 vCPUs (AMD EPYC)."]}}